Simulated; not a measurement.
{"formula": "Cs2SrYbAs2", "space_group": "P-4m2", "property": "spin–orbit splittings at the band edges", "method": {"name": "r²SCAN with spin–orbit coupling", "program": "dft", "known_error": "In our tests on 11 semiconductors with no atom heavier than tellurium, r²SCAN's split-off energies were typically 5% under the measured ones (in Carrier and Wei, arXiv:cond-mat/0403409), while its gaps are usually too narrow, and its spin splittings have had only one test against measurement (Sakano et al., arXiv:1205.3005)."}, "notes": ["The bands, and so the gap, were made self-consistent with spin–orbit coupling, with no atom moved.", "The remaining notes are on the crystal's structure and ground state.", "r²SCAN binds trivalent Yb too weakly, by about 0.6 eV for each Yb atom beyond its usual error, and divalent YbCl₂ by 0.4, in our tests against measurement.", "r²SCAN puts ytterbium's filled 4f states too high, so the real gap may be much wider than r²SCAN's."], "structure": {"cell": {"a": 5.261, "c": 8.246}, "sites": [["Cs", "2g", 0, 0.5, 0.3763], ["Sr", "1a", 0, 0, 0], ["Yb", "1b", 0.5, 0.5, 0], ["As", "2g", 0, 0.5, 0.8178]], "relaxed_in": "r²SCAN+rVV10", "starting_structure": "a calculated one from the Open Quantum Materials Database"}, "values": {"r²SCAN_gap_without_the_coupling_eV": 0.09, "r²SCAN_gap_with_the_coupling_eV": 0.0}, "ground_state": {"method": "r²SCAN+rVV10", "program": "dft", "energy_above_hull_meV_per_atom": 30, "magnetic_order": "none"}, "notes_on_the_results": {"notes": ["With the coupling any gap is under 0.05 eV in this functional, so there are no band edges to tell of.", "The remaining notes are on the crystal's structure and ground state.", "Spin–orbit coupling takes the ground state's density of states at the Fermi level from 0.00 to 6.77 per eV per atom."]}, "run_times": {"this_property": ["r²SCAN single point, 3 runs (6 atoms): from 12 s (36 k-points) to 28 s (384 k-points) on 4 vCPUs (Intel Xeon), summing to 56 s.", "r²SCAN single point with band energies, 2 runs (6 atoms, 192 k-points): 19 s (bands at 27 k-points) and 29 s (bands at 124 k-points) on 4 vCPUs (Intel Xeon).", "r²SCAN+SOC single point with band energies (6 atoms, 128 k-points, with a search for the band edges over many further k-points): 41 s on 16 vCPUs (Intel Xeon).", "Together these used 18 vCPU-minutes."]}}